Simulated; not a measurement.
{"formula": "Sc3Al5O12", "space_group": "Ia-3d", "property": "lattice thermal conductivity", "of": {"temperature_K": 600}, "method": {"name": "the phonons' Boltzmann equation with three-phonon, four-phonon and isotope scattering, and wave-like tunnelling between branches, on forces from r²SCAN", "program": "The DFT code, phono3py 4.13 and FourPhonon 1.3, with our own scripts for the force constants", "known_error": "In our test of r²SCAN near 300 K on 7 crystals with such strongly damped phonons, it was typically a factor of 1.4 from the measured value, and mostly too low."}, "notes": ["The crystal is taken as perfectly ordered, and any mixing of its elements on one kind of site, as in a solid solution, would usually lower the conductivity, and greatly if their masses differ widely.", "The conductivity is a mean over directions, for the perfect lattice as it is at 0 K, whether or not that survives to this temperature.", "The force constants were fitted to the forces in 18 randomly displaced supercells, with Born charges found by perturbation theory with r²SCAN.", "The strongest bonds set the cubic forces' share, which says little of a loosely held atom.", "The carriers' medians are weighted by the heat that each mode carries, and that of the free path needn't be the product of the other two. These medians follow whichever modes still carry the heat, so more scattering can raise them.", "Branches are counted from the lowest at each wavevector.", "The phonons' mesh has 125 wavevectors, and a listed mode's share of the heat is that of all its equivalent wavevectors together. The modes nearest Γ also stand for the longer waves that the mesh misses, so their shares, and those of the lowest frequencies, depend on the mesh.", "Tunnelling between branches is in the conductivity, and is left out of the shares of the heat and of the medians.", "The grains' walls are taken to scatter every phonon.", "An element's sites are numbered in the order in which the structure lists them.", "Wavevectors q are in the reciprocal axes of the conventional cell.", "The remaining notes are on the crystal's structure and ground state.", "The gap in r²SCAN is typically 20 to 30% too narrow, by our tests."], "caution": "Some of these results are doubtful; see the notes after them.", "values": {"conductivity_W_per_m_K": 3.6, "isotopically_pure_conductivity_W_per_m_K": 3.7, "conductivity_in_100_nm_grains_W_per_m_K": 3.3, "frequency_below_which_heat_is_carried_in_100_nm_grains_cm-1": {"50%": 76, "90%": 394}, "percent_of_heat_by_the_lowest_three_branches_in_100_nm_grains": 67, "lattice_thermal_diffusivity_mm2_per_s": 0.97, "isochoric_heat_capacity_MJ_per_m3_K": 3.73, "heat_carriers": {"median_free_path_nm": 17, "median_speed_km_per_s": 4.9, "median_lifetime_ps": 3.1, "percent_of_heat_capacity_that_carries_half_the_heat": 0.27}, "frequency_below_which_heat_is_carried_cm-1": {"50%": 75, "90%": 347}, "percent_of_heat_by_frequency_cm-1": {"0 to 50": 24, "50 to 100": 44, "100 to 150": 10, "150 to 200": 3, "200 to 250": 4, "250 to 300": 3, "300 to 350": 1, "350 to 400": 2, "400 to 450": 2, "450 to 500": 2, "over 500": 4}, "percent_of_heat_by_branch": {"1": 21, "2": 33, "3": 19, "4": 3, "5": 0, "6": 0, "7 to 240": 23}, "modes_that_carry_the_most_heat": [{"branch": 2, "at": "q = (1/5, 1/5, 0)", "equivalent_wavevectors": 12, "frequency_cm-1": 44, "speed_km_per_s": 5.4, "lifetime_ps": 10, "percent_of_heat": 15.9}, {"branch": 3, "at": "q = (1/5, 1/5, 0)", "equivalent_wavevectors": 12, "frequency_cm-1": 76, "speed_km_per_s": 9.1, "lifetime_ps": 3.5, "percent_of_heat": 15.2}, {"branch": 1, "at": "q = (1/5, 1/5, 0)", "equivalent_wavevectors": 12, "frequency_cm-1": 41, "speed_km_per_s": 4.9, "lifetime_ps": 6.6, "percent_of_heat": 8.6}, {"branch": 2, "at": "q = (2/5, 1/5, 1/5)", "equivalent_wavevectors": 24, "frequency_cm-1": 74, "speed_km_per_s": 5.0, "lifetime_ps": 3.8, "percent_of_heat": 7.5}, {"branch": 1, "at": "q = (2/5, 1/5, 1/5)", "equivalent_wavevectors": 24, "frequency_cm-1": 71, "speed_km_per_s": 4.6, "lifetime_ps": 3.0, "percent_of_heat": 5.0}, {"branch": 1, "at": "q = (2/5, 0, 0)", "equivalent_wavevectors": 6, "frequency_cm-1": 62, "speed_km_per_s": 5.1, "lifetime_ps": 5.5, "percent_of_heat": 3.2}, {"branch": 2, "at": "q = (2/5, 0, 0)", "equivalent_wavevectors": 6, "frequency_cm-1": 62, "speed_km_per_s": 5.1, "lifetime_ps": 5.5, "percent_of_heat": 3.2}, {"branch": 2, "at": "q = (3/5, 1/5, 0)", "equivalent_wavevectors": 24, "frequency_cm-1": 94, "speed_km_per_s": 4.4, "lifetime_ps": 2.1, "percent_of_heat": 2.8}], "heat_capacity_weighted_anharmonic_linewidth_percent_of_frequency": 5.8, "cubic_forces_at_classical_thermal_displacements_percent_of_harmonic": 18, "four_phonon_percent_of_heat_carrying_phonons_scattering": 8, "tunnelling_percent_of_conductivity": 54}, "structure": {"cell": {"a": 11.671}, "sites": [["Sc", "24c", 0.125, 0, 0.25], ["Al", "16a", 0, 0, 0], ["Al", "24d", 0.375, 0, 0.25], ["O", "96h", 0.0273, 0.0547, 0.6508]], "relaxed_in": "r²SCAN", "starting_structure": "a calculated one from the Alexandria database"}, "ground_state": {"method": "r²SCAN", "program": "dft", "energy_above_hull_meV_per_atom": 27, "magnetic_order": "none"}, "notes_on_the_results": {"notes": ["The conductivity would be 4% higher without four-phonon scattering, and unchanged in the relaxation-time approximation.", "Our own correction for the longest sound waves, which phono3py's mesh samples poorly, gives 10% of the conductivity.", "Tunnelling isn't calculated again for the mean values without four-phonon scattering, with one isotope of each element and in grains, but is held at 2.0 W/(m K).", "By the fitted force constants, the lowest optical mode at Γ is 134 cm⁻¹, with 44% of its kinetic energy on Sc, 36% on O and 20% on Al (12% on Al2); and the lowest mode of the waves that double the cell, at N, is 94 cm⁻¹, moving the atoms mostly across the wavevector, with 39% of its kinetic energy on O, 35% on Sc and 26% on Al (15% on Al2 and 10% on Al1).", "At 600 K its phonons are strongly damped. Heat then also shifts their frequencies, which is left out, and can change the value by a third or more.", "A separate calculation of its harmonic spectrum, by frozen waves, found no imaginary mode at its own wavevectors."]}, "run_times": {"this_property": ["Drawing of randomly displaced supercells: 5 s on 4 vCPUs (AMD EPYC).", "r²SCAN single point, 22 runs: from 20 s (240 atoms, 1 k-point) to 3.6 min (400 atoms, 4 k-points) on 16 vCPUs (AMD EPYC), summing to 25 min.", "r²SCAN DFPT permittivity and Born charges with their ground state (80 atoms, 3×3×3 k-mesh, further k-points of its own for the field's response): 52 s on 16 vCPUs (AMD EPYC).", "phono3py and FourPhonon, phonon Boltzmann transport with three-phonon scattering and randomly sampled four-phonon processes, after a fit of force constants to given forces (80 atoms, 125 three-phonon q-points): 10 min on 32 vCPUs (AMD EPYC).", "Together these used 12 vCPU-hours."]}}